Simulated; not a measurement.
{"material": "amorphous Al₂O₃", "defect": "Gd in place of Al", "method": "These results are calculated by density functional theory, in the hybrid HSE06 unless a key names another functional. The film is modelled by 6 periodic cells, with no surface, which were chosen from 8 for a low energy and a wide gap. First the learned potential PET-MAD-S 1.6 quenched them from the melt at about 60 K/ps, with springs to keep hot anions from pairing. r²SCAN then aged each by keeping whichever of over 100 local disturbances lowered it, and r²SCAN+rVV10 relaxed it to zero stress. Plain r²SCAN then relaxed its atoms once more. Each site is a random Al atom of a cell. The film only relaxes about the defect, and isn't melted or annealed with it, so an impurity that was there during growth may be bonded otherwise. Our plane-wave PAW DFT code relaxed each charge at fixed volume and spin, first in r²SCAN (500 eV) from distorted starts and from the neighbouring charges' structures, and then in HSE06 (450 eV) from the best of those, at the k-point (¼, ¼, ¼), with Γ too for the band edges. Spin–orbit coupling and zero-point motion are left out. Charged cells have Kumagai and Oba's correction, and vertical levels that of Gake et al., both in our own code, with the film's dielectric constants from perturbation theory in r²SCAN, at Γ in one to three of its cells.", "known_error": "In our tests, mostly on vacancies, H and main-group guests in oxides and nitrides, a site's thermodynamic level in HSE06 moved by 0.05 eV in VASP at the same structures (root mean square), by 0.2 in a cell four times as large, and by 0.2 with 60% more starts, which moved a mean of six sites by 0.1. Most hardly moved, and a few by 1 eV or more. Those starts moved HSE06's vertical levels by 0.4 eV, and formation energies in both HSE06 and r²SCAN by 0.2, apart from two sites in Si₃N₄. Where we compared them, HSE06's gaps of such cells lay from about 1.5 eV under measured ones (SiO₂ and AlN) to about 1 over (Nb₂O₅), so whether a level near an edge is in a real film's gap isn't settled.", "check_against_measurements": "In HSE06, eleven vertical levels in amorphous oxides were 0.9 eV from measured absorption, photoemission and detrapping energies (root mean square), which misses our bar of 0.6, though an absorption also has the attraction that these leave out. The error in a change was 1.2 eV, against 2.1 for predicting none. HSE06's thermodynamic levels in two silicate glasses failed against redox potentials in melts: under 80% of pairs were in order, and changes were worse than predicting none. A melt compensates each charge and these cells don't, and the errors follow the defect's charge, by about 1 eV for each unit.", "warnings": ["Where a relaxed state has an unpaired hole on the film's anions, its spin was only tried parallel to the 4f shell's."], "definitions": "A level is the Fermi level at which two relaxed charges are equal in energy, whatever barrier lies between them. A vertical level keeps the atoms of its first charge, and has no attraction between electron and hole. Each method's edges are its own highest filled and lowest empty levels of the same cell with nothing added. They can be tail states, and they and the film's own traps can lie on the miscoordinated atoms that a fast quench leaves. U is the level at which a charge gains an electron less that at which it loses one. It is given only at sites where every carrier is on or beside the defect, and the spin on the Gd changes in both steps with no bond between anions made or broken, so its mean needn't be the difference of the mean levels. A carrier counts as spread if under about half of it lies in a sphere of 15 atoms' volume. So small a cell can't hold a shallow, hydrogen-like state. A state with no unpaired electron is spin-restricted. Each method has its own state of each charge, which is the lowest that it found, except that one with a spread carrier has to be 0.7 eV lower to count, and one with a carrier trapped elsewhere 0.5 eV. Charges that weren't tried can be lower, as the film itself can trap further carriers. A bond is any contact within 0.45 Å of the covalent radii's sum that no third atom bridges at over 80°. Formation energies have the Fermi level at the method's own valence edge, and exchange atoms with hcp Gd and fcc Al. They leave out what the glass itself gained, where undoing the defect shows a gain. If the Gd held all the change, its formal valence would be the charge plus 3. An atom's spin or share is that in its Voronoi cell.", "charges_tried": ["+1", "0", "−1"], "site": "3 of 6", "place_angstrom": [5.37, 5.02, 0.51], "bonds_of_the_Al_that_was_there_in_r2scan": "O at 1.76, O at 1.80, O at 1.80, O at 1.81 Å", "the_host_cells_atoms_by_number_of_bonds_in_r2scan": {"Al": {"4": 24, "5": 19, "6": 1}, "O": {"2": 4, "3": 59, "4": 3}}, "structure_before_relaxing_made_from_the_r2scan_host": {"lattice_angstrom": [[10.36, -0.039, 0.271], [-0.034, 10.699, -0.003], [0.277, 0.0, 10.578]], "positions_angstrom": {"Al1": [6.64, 3.49, 2.89], "Al2": [4.87, 0.6, 7.61], "Al3": [2.27, 4.06, 1.76], "Al4": [3.29, 3.56, 9.6], "Al5": [0.26, 8.84, 6.88], "Al6": [3.86, 2.22, 3.16], "Al7": [3.17, 7.87, 3.93], "Al8": [5.97, -0.2, 2.23], "Al9": [10.06, 8.43, 10.14], "Al10": [8.07, 2.17, 9.55], "Al11": [4.71, -0.04, 4.65], "Al12": [8.14, 10.13, 8.16], "Al13": [0.46, 6.26, 5.13], "Al14": [3.46, 5.35, 4.43], "Al15": [1.55, 4.8, 7.58], "Al16": [7.13, 4.72, 5.48], "Al17": [10.1, 0.79, 10.67], "Al18": [1.89, 7.46, 0.78], "Al19": [8.29, 7.27, 4.02], "Al20": [7.85, 9.95, 4.78], "Al21": [5.95, 6.98, 3.01], "Al22": [2.87, 0.37, 9.79], "Al23": [0.23, 5.87, 2.11], "Al24": [1.54, 1.74, 7.71], "Al25": [4.91, 2.13, 0.48], "Al26": [2.73, 7.64, 8.69], "Al27": [7.89, 6.03, 0.9], "Al28": [6.01, 8.45, 6.64], "Al29": [8.56, 1.35, 2.71], "Al30": [9.77, 3.57, 4.16], "Al31": [2.48, 9.98, 6.29], "Al32": [5.62, 10.11, 9.77], "Al33": [0.95, 1.42, 2.79], "Al34": [4.57, 7.96, 0.97], "Al35": [2.71, 10.08, 2.18], "Al36": [9.54, 3.67, 7.27], "Al37": [4.51, 5.61, 7.4], "Al38": [10.14, 9.27, 2.44], "Al39": [4.81, 3.06, 5.75], "Al40": [7.15, 7.49, 9.43], "Al41": [9.93, 0.85, 5.75], "Al42": [10.46, 4.06, 10.46], "Al43": [6.22, 3.58, 8.28], "O44": [9.73, 6.1, 3.99], "O45": [8.01, 3.18, 8.09], "O46": [0.76, 10.31, 5.93], "O47": [9.71, 9.16, 8.56], "O48": [5.12, 10.07, 6.33], "O49": [7.03, 6.0, 4.34], "O50": [5.39, 2.39, 2.24], "O51": [5.5, 8.72, 2.36], "O52": [8.98, 8.91, 3.73], "O53": [2.1, 6.56, 4.51], "O54": [1.24, 0.91, 9.28], "O55": [1.8, 3.81, 10.6], "O56": [6.08, 3.57, 4.6], "O57": [1.96, 5.85, 1.54], "O58": [8.75, 4.0, 5.64], "O59": [3.99, 3.88, 0.65], "O60": [2.33, 10.07, 0.54], "O61": [8.89, 0.64, 4.27], "O62": [9.52, 5.29, 1.0], "O63": [4.83, 7.33, 7.3], "O64": [8.72, 0.54, 9.47], "O65": [9.81, 9.76, 0.74], "O66": [3.24, 9.4, 4.8], "O67": [7.5, 0.5, 1.72], "O68": [6.82, 5.84, 10.0], "O69": [4.52, 6.76, 4.11], "O70": [0.61, 4.18, 2.72], "O71": [6.48, 0.24, 8.48], "O72": [6.27, 4.9, 6.99], "O73": [6.35, -0.06, 4.04], "O74": [3.4, 4.04, 3.31], "O75": [10.36, 2.04, 7.15], "O76": [5.26, 6.37, 12.15], "O77": [8.5, 10.51, 6.46], "O78": [2.94, 0.8, 7.09], "O79": [3.82, 1.87, 9.85], "O80": [7.62, 7.09, 2.31], "O81": [2.41, 2.12, 2.14], "O82": [4.13, 1.72, 4.85], "O83": [1.13, 10.33, 2.92], "O84": [2.72, 6.01, 7.96], "O85": [10.08, 7.45, 6.29], "O86": [6.79, 4.61, 1.56], "O87": [3.88, 4.59, 5.97], "O88": [6.04, 8.53, 10.32], "O89": [5.19, 0.34, 0.63], "O90": [4.09, 0.24, 2.92], "O91": [7.08, 8.35, 5.21], "O92": [0.41, 2.14, 4.32], "O93": [2.04, 8.68, 7.39], "O94": [2.98, 8.29, 2.2], "O95": [10.09, 1.34, 1.84], "O96": [8.33, 3.04, 3.17], "O97": [6.45, 2.78, 9.97], "O98": [4.09, 10.17, 8.88], "O99": [7.21, 8.49, 7.98], "O100": [10.36, 4.52, 8.72], "O101": [8.67, 7.4, 10.3], "O102": [3.35, 7.56, -0.3], "O103": [0.7, 4.76, 6.04], "O104": [5.34, 2.32, 7.24], "O105": [2.33, 3.29, 8.04], "O106": [1.25, 7.65, 9.76], "O107": [4.68, 4.48, 8.83], "O108": [9.48, 2.62, 10.47], "O109": [10.73, 7.66, 2.03], "Gd110": [5.37, 5.02, 0.51]}}, "gap_in_hse06_ev": 5.53, "gap_in_r2scan_ev": 4.41, "levels": [{"charges": "+1/0", "above_valence_edge_in_hse06_ev": 0.62, "below_conduction_edge_in_hse06_ev": 4.91, "above_valence_edge_in_r2scan_ev": -0.11, "notes_on_hse06": ["Here the spin changes on the atoms beside the Gd, and hardly on the Gd itself."]}, {"charges": "0/−1", "above_valence_edge_in_hse06_ev": 5.73, "below_conduction_edge_in_hse06_ev": -0.21, "above_valence_edge_in_r2scan_ev": 4.86, "notes_on_hse06": ["Here it lies above the conduction edge, so charge −1 is at best metastable."]}], "vertical_levels": [{"from_charge": "+1", "to_charge": "0", "above_valence_edge_in_hse06_ev": 2.51, "below_conduction_edge_in_hse06_ev": 3.02}, {"from_charge": "−1", "to_charge": "0", "above_valence_edge_in_hse06_ev": 3.03, "below_conduction_edge_in_hse06_ev": 2.49}], "states_in_hse06": [{"charge": "+1", "unpaired_electrons": 8, "carriers": "on or beside the defect", "lowest_of_the_charges_tried_at_fermi_levels": "below 0.62 eV", "formation_energy_in_r2scan_ev": -0.21, "correction_included_in_hse06_ev": 0.49, "bonds_of_the_added_Gd": "O at 2.19, O at 2.22, O at 2.27, O at 2.32, O at 2.33, O at 2.40, O at 2.97, O at 2.98 Å", "atoms_with_most_spin": [{"atom": "Gd110", "spin": 6.97}, {"atom": "O76", "spin": 0.56, "from_the_added_atom_angstrom": 2.3, "bonds": "Al at 1.86, Al at 2.00, Gd at 2.27 Å"}, {"atom": "O86", "spin": 0.38, "from_the_added_atom_angstrom": 2.4, "bonds": "Al at 1.81, Al at 1.83, Gd at 2.40 Å"}], "other_minima": [{"uncorrected_energy_over_this_in_hse06_ev": -0.42, "unpaired_electrons": 8, "carriers": "some trapped elsewhere in the film"}, {"uncorrected_energy_over_this_in_hse06_ev": 0.36, "unpaired_electrons": 8}], "unpaired_electrons_tried_in_either_method": [8], "starts": {"HSE06": 4, "r²SCAN": 11}, "largest_force_ev_per_angstrom": 0.021, "relaxed_positions_of_atoms_that_moved_over_0.15_angstrom": {"Al1": [6.65, 3.62, 2.76], "Al2": [4.79, 0.82, 7.7], "Al3": [2.24, 3.82, 1.65], "Al4": [3.19, 3.2, 9.47], "Al5": [0.1, 8.86, 6.69], "Al7": [3.29, 7.92, 4.02], "Al8": [6.0, -0.05, 2.27], "Al11": [4.75, 0.12, 4.71], "Al13": [0.65, 6.21, 5.14], "Al14": [3.62, 5.37, 4.31], "Al17": [9.98, 0.69, 10.7], "Al18": [2.09, 7.46, 0.8], "Al19": [8.83, 7.24, 4.22], "Al21": [6.32, 7.41, 3.59], "Al22": [2.74, 0.07, 9.68], "Al23": [0.45, 5.77, 2.07], "Al24": [1.41, 1.64, 7.71], "Al25": [4.95, 1.96, 0.37], "Al26": [2.93, 7.83, 8.46], "Al27": [8.12, 6.17, 1.18], "Al28": [5.8, 8.58, 6.67], "Al32": [5.44, 9.84, 9.76], "Al34": [4.86, 8.0, 1.26], "Al39": [4.94, 3.23, 5.75], "Al40": [7.19, 7.35, 9.32], "Al43": [6.26, 3.8, 8.33], "O44": [9.98, 5.83, 3.98], "O47": [9.63, 8.96, 8.48], "O48": [5.0, 10.24, 6.41], "O49": [7.4, 6.32, 4.77], "O51": [5.75, 8.87, 2.52], "O54": [1.15, 0.77, 9.27], "O55": [1.73, 3.6, 10.51], "O56": [6.09, 3.87, 4.45], "O57": [2.12, 5.72, 1.39], "O59": [3.76, 3.34, 0.52], "O63": [4.6, 7.41, 7.34], "O68": [6.64, 5.71, 9.32], "O69": [4.66, 6.86, 4.29], "O70": [0.69, 4.03, 2.59], "O71": [6.27, 0.11, 8.55], "O72": [6.09, 4.86, 6.85], "O73": [6.38, 0.21, 4.06], "O74": [3.52, 4.1, 3.12], "O76": [5.72, 6.44, 12.65], "O78": [2.86, 0.71, 7.18], "O79": [3.93, 1.47, 9.42], "O80": [7.94, 7.14, 2.6], "O81": [2.41, 2.02, 2.27], "O82": [4.22, 1.88, 4.85], "O85": [9.99, 7.52, 5.86], "O86": [6.84, 4.9, 1.49], "O88": [6.2, 8.41, 10.41], "O89": [5.12, 0.18, 0.61], "O91": [6.66, 8.6, 5.1], "O93": [1.88, 8.57, 7.14], "O94": [3.2, 8.33, 2.28], "O98": [3.82, 9.52, 8.94], "O101": [8.69, 7.25, 10.32], "O102": [3.7, 7.28, 0.02], "O105": [2.22, 3.18, 7.97], "O106": [1.52, 7.82, 9.76], "O107": [4.48, 4.36, 8.75], "O109": [10.91, 7.61, 2.11], "Gd110": [4.83, 5.27, 0.23]}}, {"charge": "0", "unpaired_electrons": 7, "carriers": "on or beside the defect", "lowest_of_the_charges_tried_at_fermi_levels": "above 0.62 eV", "formation_energy_in_r2scan_ev": -0.32, "bonds_of_the_added_Gd": "O at 2.14, O at 2.20, O at 2.24, O at 2.34, O at 2.42, O at 2.54, O at 2.92 Å", "atoms_with_most_spin": [{"atom": "Gd110", "spin": 6.98}], "unpaired_electrons_tried_in_either_method": [7], "starts": {"HSE06": 1, "r²SCAN": 14}, "largest_force_ev_per_angstrom": 0.033, "relaxed_positions_of_atoms_that_moved_over_0.15_angstrom": {"Al1": [6.7, 3.57, 2.73], "Al2": [4.78, 0.83, 7.69], "Al3": [2.25, 3.84, 1.67], "Al4": [3.21, 3.25, 9.48], "Al8": [5.98, -0.01, 2.27], "Al11": [4.75, 0.11, 4.7], "Al13": [0.63, 6.23, 5.13], "Al14": [3.62, 5.38, 4.31], "Al18": [2.06, 7.43, 0.79], "Al19": [8.75, 7.21, 4.17], "Al21": [6.23, 7.37, 3.43], "Al22": [2.75, 0.12, 9.66], "Al23": [0.44, 5.78, 2.08], "Al24": [1.41, 1.65, 7.7], "Al25": [4.94, 1.97, 0.37], "Al26": [2.99, 7.81, 8.6], "Al27": [8.07, 6.07, 1.16], "Al28": [5.81, 8.56, 6.64], "Al32": [5.45, 9.89, 9.74], "Al34": [4.8, 8.04, 1.21], "Al39": [4.95, 3.24, 5.75], "Al40": [7.18, 7.36, 9.32], "Al43": [6.26, 3.81, 8.33], "O44": [9.95, 5.84, 3.98], "O47": [9.63, 8.97, 8.51], "O48": [4.97, 10.22, 6.41], "O49": [7.34, 6.3, 4.72], "O51": [5.71, 8.93, 2.48], "O54": [1.14, 0.78, 9.25], "O55": [1.74, 3.62, 10.52], "O56": [6.1, 3.83, 4.43], "O57": [2.11, 5.73, 1.41], "O59": [3.76, 3.36, 0.54], "O63": [4.64, 7.4, 7.37], "O68": [6.67, 5.7, 9.29], "O69": [4.64, 6.87, 4.3], "O70": [0.69, 4.05, 2.62], "O71": [6.28, 0.13, 8.53], "O72": [6.1, 4.85, 6.84], "O73": [6.39, 0.24, 4.07], "O74": [3.52, 4.1, 3.13], "O76": [5.62, 6.57, 12.53], "O79": [3.93, 1.52, 9.42], "O80": [7.9, 7.1, 2.54], "O81": [2.4, 2.03, 2.28], "O82": [4.21, 1.88, 4.86], "O85": [10.02, 7.52, 5.93], "O86": [6.96, 4.7, 1.42], "O88": [6.17, 8.43, 10.37], "O91": [6.65, 8.59, 5.08], "O93": [1.94, 8.58, 7.22], "O94": [3.14, 8.35, 2.24], "O98": [3.83, 9.59, 8.95], "O101": [8.66, 7.23, 10.33], "O102": [3.61, 7.34, -0.12], "O105": [2.22, 3.2, 7.97], "O106": [1.46, 7.82, 9.8], "O107": [4.5, 4.38, 8.76], "O109": [10.89, 7.6, 2.12], "Gd110": [4.97, 5.24, 0.33]}}, {"charge": "−1", "unpaired_electrons": 8, "carriers": "on or beside the defect", "formation_energy_in_r2scan_ev": 4.54, "correction_included_in_hse06_ev": -0.06, "bonds_of_the_added_Gd": "O at 2.18, O at 2.23, O at 2.23, O at 2.51, O at 2.55, Al at 2.78, O at 2.83, O at 3.01 Å", "atoms_with_most_spin": [{"atom": "Gd110", "spin": 7.25}, {"atom": "Al34", "spin": 0.4, "from_the_added_atom_angstrom": 2.8, "bonds": "O at 1.79, O at 1.82, O at 1.92, O at 1.96, Gd at 2.78 Å"}], "unpaired_electrons_tried_in_either_method": [8], "starts": {"HSE06": 1, "r²SCAN": 13}, "largest_force_ev_per_angstrom": 0.041, "relaxed_positions_of_atoms_that_moved_over_0.15_angstrom": {"Al3": [2.14, 3.85, 1.7], "Al4": [3.15, 3.38, 9.56], "Al7": [3.59, 7.86, 3.97], "Al9": [10.2, 8.45, 10.09], "Al10": [7.91, 1.97, 9.53], "Al13": [0.73, 6.3, 5.03], "Al14": [3.6, 5.3, 4.23], "Al16": [7.17, 4.7, 5.65], "Al18": [2.05, 7.46, 0.78], "Al19": [8.61, 7.3, 4.27], "Al21": [6.18, 7.29, 3.7], "Al26": [3.02, 7.67, 8.58], "Al27": [7.84, 6.17, 1.06], "Al28": [5.81, 8.38, 6.52], "Al34": [4.75, 8.08, 1.15], "Al36": [9.41, 3.52, 7.36], "Al40": [7.25, 7.6, 9.49], "Al42": [10.3, 4.02, 10.42], "O44": [9.92, 5.97, 3.96], "O45": [7.88, 3.03, 8.09], "O47": [9.74, 9.02, 8.46], "O49": [7.29, 6.11, 4.75], "O51": [5.61, 8.8, 2.55], "O52": [9.13, 8.94, 3.74], "O53": [2.37, 6.62, 4.46], "O55": [1.62, 3.67, 10.52], "O57": [2.04, 5.74, 1.41], "O59": [3.67, 3.51, 0.65], "O60": [2.44, 10.04, 0.64], "O63": [4.7, 7.35, 7.66], "O66": [3.18, 9.56, 4.62], "O68": [6.96, 5.97, 10.04], "O69": [4.96, 7.72, 5.07], "O70": [0.58, 4.09, 2.6], "O74": [3.29, 3.92, 3.27], "O76": [4.94, 6.3, 13.8], "O79": [3.85, 1.7, 9.62], "O80": [7.69, 7.12, 2.6], "O81": [2.35, 1.96, 2.19], "O85": [10.12, 7.53, 5.97], "O86": [6.73, 4.85, 1.74], "O88": [6.17, 8.65, 10.44], "O91": [7.24, 8.44, 5.22], "O93": [2.09, 8.6, 7.22], "O94": [3.14, 8.29, 2.23], "O98": [4.05, 9.98, 8.89], "O101": [8.75, 7.54, 10.44], "O102": [3.57, 7.4, -0.2], "O103": [0.85, 4.83, 5.94], "O106": [1.5, 7.83, 9.73], "O108": [9.35, 2.54, 10.39], "Gd110": [4.9, 5.36, 0.56]}}]}